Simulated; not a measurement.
{"fragment": "SiH2CH3", "formula": "SiCH5", "face": "Mo₅Si₃(110)", "about": "Part of a network of reactions for the thermal atomic layer deposition of Mo5Si3 on itself. The slab was cut from the crystal at rev-vdW-DF2's lattice (a = 9.661, c = 4.905 Å), and is 6.8 Å thick, with its lowest 39% of atoms held and Si outermost. In rev-vdW-DF2 it had the lowest surface energy of 18 endings of 3 low-index faces that aren't polar, each in its smallest cell, at chemical potentials midway between those of the film's equilibria with its two neighbouring solids. In rev-vdW-DF2's tests of this slab with Cl, CO and an adatom, a finer k-mesh than the energies' moved an energy of adsorption by up to 0.01 eV (0.7%), a wider cell (where the site was the same) by 0.010 eV (0.5%), and more held layers by 0.11 eV (5.8%), where the percentages are of those energies' mean size.", "method": "Plane-wave PAW DFT. rev-vdW-DF2 made the structures and vibrations, from starts that learned potentials proposed, and r²SCAN+rVV10, optB88-vdW and RPBE are single points on those structures. optB88-vdW is close kin to rev-vdW-DF2, so their agreement shows little, and RPBE has no dispersion, so it binds large fragments too weakly. A star marks what is adsorbed. Each fragment is alone in its cell on a clean face, where a film that grows is crowded and rough. Energies are electronic, with no zero-point energy unless they say so. The slab is Mo30Si24, with its lowest 21 atoms held, in a cell of 1.01 nm² by 22.5 Å, with a dipole correction. Its k-mesh is 2×2 shifted for structures and 3×3 for energies, which are extrapolated from a Gaussian smearing of 0.2 eV. Each energy had a search for lower electronic states. rev-vdW-DF2's also tested for a magnet, and the other methods have spin only where it found one. Free molecules and solids were relaxed in rev-vdW-DF2 too, in cells and meshes of their own, and each method has one cutoff for them and the slab. Atoms count as bonded within 1.22 times the sum of their covalent radii plus 0.1 Å, and hollows of different stacking aren't told apart. Wavenumbers are with the slab held still, so by the reduced mass the stretch of a bond to one of its atoms is too low, by up to about half where that atom is much the lighter.", "search": "The learned potential PET-MAD relaxed 40 starts, which were made by docking it at random sites. It then tried 16 changes to the lowest. Another learned potential relaxed 96 more starts. DFT relaxed 4 of the proposed structures.", "known_errors": ["Against 9 binding energies of H, O and small molecules on Ru, Rh and Ir, derived from measurements, the mean absolute error was 0.33 eV (29% of the mean size) in rev-vdW-DF2, 0.49 (43%) in r²SCAN+rVV10, 0.33 (29%) in optB88-vdW and 0.29 (25%) in RPBE. In rev-vdW-DF2, all of them were too strong. RPBE's error is mostly that of NH₃ and two alkanes, which it binds too weakly or not at all. In rev-vdW-DF2, 7 differences between them of over 0.2 eV (0.61 on average) were 25% off, and 100% had the right sign. So rev-vdW-DF2 missed our pass mark (0.2 eV and 25%, with differences under 50% off and 85% right in sign). Trends between faces are barely tested. No measured case had a halogen, a precursor or a large ligand, or was on Mo or a compound.", "A random 75 early fragments were searched again, about three times as hard and from another seed. In rev-vdW-DF2 that found a state over 0.1 eV lower (3% of a mean formation energy) in 6 of them, by at most 0.8 eV. The larger ones among them had had about 50 to 65 starts on PET-MAD, where later ones have 112."], "formation_energy_eV": {"reaction": "CH4(g) + SiH4(g) → SiH2CH3* + 1.5 H2(g)", "rev-vdW-DF2": -1.16, "r²SCAN+rVV10": -1.21, "optB88-vdW": -1.11, "RPBE": -0.43, "range": "0.78 eV, 80% of their mean size (0.10 eV without RPBE)", "signs": "agree"}, "in_rev-vdW-DF2": {"bonded": "Si to 2 Mo; H to 1 Mo", "bonds_to_the_slab_Å": {"Si5–Mo(s)": [2.49, 2.74], "H7–Mo(s)": [1.84]}, "own_bonds_Å": {"C1–H2": 1.1, "C1–H3": 1.1, "C1–H4": 1.1, "C1–Si5": 1.89, "Si5–H6": 1.5, "Si5–H7": 1.64}, "bader_charge_e": -0.16, "bader_charges_e": {"C1": -0.7, "H2": 0.02, "H3": 0.01, "H4": 0.02, "Si5": 1.72, "H6": -0.65, "H7": -0.57}, "work_function_eV": {"clean": 4.92, "with_it": 4.68}, "d_band_centre_of_the_bonded_atoms_when_clean_eV": -0.32, "largest_move_of_a_slab_atom_Å": 0.21, "wavenumbers_cm-1": "54 99 132 173 209 295 419 639 666 695 741 879 1226 1366 1396 1400 1542 2075 2934 3008 3015", "poses_and_their_eV_above_it_on_the_structures_mesh": [["Si to 2 Mo; H to 1 Mo", 0.0], ["Si to 2 Mo and 1 Si; H to 1 Mo (×2)", 0.33]], "structure_Å": "C1 0.00 0.00 2.60; H2 -0.69 -0.70 3.10; H3 0.80 -0.59 2.12; H4 0.45 0.64 3.37; Si5 -0.97 1.02 1.35; H6 -1.92 1.89 2.13; H7 0.12 2.20 1.03; Mo(s) 0.23 2.21 -0.81; Mo(s) -1.65 0.19 -0.89"}, "run_times": ["a search for a fragment's poses with the learned potential PET-MAD (61 atoms): 154 s on 16 vCPUs (AMD EPYC).", "relaxations with a learned potential, and not DFT (61 atoms): 11 s on one shared H100.", "rev-vdW-DF2 relaxation of a slab, 5 runs (54 to 61 atoms): 20 to 200 s each on 16 vCPUs (AMD EPYC, Intel Xeon).", "rev-vdW-DF2 single point on a slab, with a search for lower electronic states, 3 runs (54 to 61 atoms): 14 to 145 s each on 16 vCPUs (AMD EPYC, Intel Xeon).", "r²SCAN+rVV10 single point on a slab, with a search for lower electronic states, 2 runs (54 to 61 atoms): 105 to 201 s each on 16 vCPUs (Intel Xeon).", "optB88-vdW single point on a slab, with a search for lower electronic states, 2 runs (54 to 61 atoms): 19 to 40 s each on 16 vCPUs (AMD EPYC).", "RPBE single point on a slab, with a search for lower electronic states, 2 runs (54 to 61 atoms): 16 to 47 s each on 16 vCPUs (AMD EPYC).", "rev-vdW-DF2 force constants of an adsorbate by finite differences in the DFT code, 2 runs (61 atoms): 235 to 251 s each on 16 vCPUs (AMD EPYC)."]}